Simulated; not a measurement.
{"formula": "CdGaIO6", "space_group": "P-31c", "property": "electric field gradients and quadrupole couplings", "method": {"name": "r²SCAN", "program": "dft", "known_error": "In our tests on 74 crystals, 83 quadrupole couplings of various elements lay typically 10% from the measured ones, and within 25% four times in five, though small ones can be far off."}, "notes": ["The gradients are for atoms at rest. Vzz is the tensor's principal value of largest size. A coupling is the size of eQVzz/h, for the isotope's tabulated quadrupole moment Q (Stone, IAEA, INDC(NDS)-0833, 2021).", "Spin–orbit coupling is left out, which can move the gradients at and beside I. In our tests it moved some heavy elements' by next to nothing, and Bi's in Bi₂Se₃ by over half.", "The remaining notes are on the crystal's structure and ground state.", "The gap of an oxide of Zn, Cd, In or tetravalent Sn in r²SCAN is often half the real one."], "values": {"sites": {"Cd": {"Vzz_1e21_V_per_m2": -2.1, "asymmetry": 0.0}, "Ga": {"Vzz_1e21_V_per_m2": 2.47, "asymmetry": 0.0, "isotope": "69Ga", "quadrupole_coupling_size_MHz": 10.2, "highest_NQR_line_MHz": 5.11}, "I": {"Vzz_1e21_V_per_m2": 2.34, "asymmetry": 0.0, "Vzz_axis": "along c", "isotope": "127I", "quadrupole_coupling_size_MHz": 38.9, "highest_NQR_line_MHz": 11.7}, "O": {"Vzz_1e21_V_per_m2": 13.7, "asymmetry": 0.66, "isotope": "17O", "quadrupole_coupling_size_MHz": 8.45, "highest_NQR_line_MHz": 2.37}}}, "structure": {"cell": {"a": 5.098, "c": 9.68}, "sites": [["Cd", "2b", 0, 0, 0], ["Ga", "2c", "1/3", "2/3", 0.25], ["I", "2d", "2/3", "1/3", 0.25], ["O", "12i", 0.0137, 0.3756, 0.6408]], "relaxed_in": "r²SCAN", "starting_structure": "a calculated one from the Alexandria database"}, "ground_state": {"method": "r²SCAN", "program": "dft", "energy_above_hull_meV_per_atom": 0, "magnetic_order": "none"}, "notes_on_the_results": {"notes": ["By Löwdin's projections, I's p orbital along the axis of Vzz holds 0.82 electrons, and the two across it 0.82 each on average. These counts move charge from anions to cations, so they compare only between sites with like neighbours, and to about 0.03 electron. In our tests an imbalance of under 0.2 electron followed the gradient poorly."]}, "run_times": {"this_property": ["r²SCAN single point with electric field gradients (18 atoms, 256 k-points): 9 s on 4 vCPUs (AMD EPYC).", "r²SCAN single point (18 atoms, 256 k-points): 44 s on 4 vCPUs (Intel Xeon).", "Together these used 3.5 vCPU-minutes."]}}